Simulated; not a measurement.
{"formula": "NpRh2Si2", "space_group": "I4/mmm", "property": "electric field gradients and quadrupole couplings", "method": {"name": "r²SCAN", "program": "dft", "known_error": "These runs use the DFT code's usual PAW data, as the ground state did."}, "notes": ["The gradients are for atoms at rest. Vzz is the tensor's principal value of largest size.", "Spin–orbit coupling is left out, which can move the gradients at and beside Np. In our tests it moved some heavy elements' by next to nothing, and Bi's in Bi₂Se₃ by over half.", "The gradients are those of the magnetic state, whose order, uneven filling of the orbitals or slight distortion can give a site a gradient or an asymmetry that the structure's symmetry forbids. Where it makes a site's atoms differ, the largest is given.", "The remaining notes are on the crystal's structure and ground state.", "A partly filled 5f shell has several states in r²SCAN, and a calculation can end in one that is up to 0.1 eV per atom above the lowest, with another gap and another ranking of the magnetic orders. In our tests, r²SCAN's volumes for metals with moments on uranium, plutonium or americium ran from 6% too small to 15% too large.", "The ground state's moments on neptunium are the spins alone, without the orbital moments that spin–orbit coupling brings. The real moments on neptunium, and their order, may be quite different, and in many such metals they vanish.", "DFT can miss strong correlation in the 5f bands of neptunium, so the real states at the Fermi level may be quite different.", "r²SCAN can give a metal moments that are too large, or that the real one lacks, and can choose the wrong order."], "caution": "Some of these results are doubtful; see the notes after them.", "structure": {"cell": {"a": 4.067, "c": 10.056}, "sites": [["Np", "2a", 0, 0, 0], ["Rh", "4d", 0, 0.5, 0.25], ["Si", "4e", 0, 0, 0.3779]], "relaxed_in": "r²SCAN", "starting_structure": "a calculated one from the Materials Project"}, "values": {"sites": {"Np": {"Vzz_1e21_V_per_m2": null}, "Rh": {"Vzz_1e21_V_per_m2": -2.04, "asymmetry": 0.04, "Vzz_axis": "at 58° to its shortest bond (to Si)"}, "Si": {"Vzz_1e21_V_per_m2": 1.36, "asymmetry": 0.02}}}, "ground_state": {"method": "r²SCAN", "program": "dft", "energy_above_hull_meV_per_atom": 0, "magnetic_order": "antiferromagnetic"}, "notes_on_the_results": {"notes": ["In 10²¹ V/m², Vzz comes out as −13.5 (asymmetry 0.00) at Np. That isn't given as a value, since the f shell may be partly filled, and this calculation can't be relied on for which of its orbitals are filled.", "By Löwdin's projections in the DFT code, Rh's d orbitals hold 8.33 electrons, and dxy + dx²−y² − (dxz + dyz)/2 − dz² is −0.07, with z along the axis of Vzz. These counts move charge from anions to cations, so they compare only between sites with like neighbours, and to about 0.03 electron. A positive imbalance makes Vzz more positive, but uneven p orbitals, which aren't counted, often outweigh it.", "At Si, a coarser mesh of k-points may change the gradient by up to a quarter, or by 0.04 × 10²¹ V/m² where it is small.", "The remaining notes are on the crystal's structure and ground state.", "Learned potentials relaxed some other structures of this formula and put them higher, and DFT didn't calculate them, so one may still be lower."]}, "run_times": {"this_property": ["r²SCAN single point with electric field gradients, 3 runs (10 atoms, 2,800 k-points, spin-polarised): 4.2 to 13 min each on 16 vCPUs (Intel Xeon), summing to 27 min.", "r²SCAN search for the lowest filling of the orbitals with electric field gradients (10 atoms, 2,800 k-points, spin-polarised): 22 min on 16 vCPUs (Intel Xeon).", "r²SCAN single point with electric field gradients on a coarser k-mesh as a check, 3 runs (10 atoms, 1,152 k-points, spin-polarised): 2.6 to 5.4 min each on 16 vCPUs (Intel Xeon), summing to 13 min.", "r²SCAN search for the lowest filling of the orbitals with electric field gradients on a coarser k-mesh as a check (10 atoms, 1,152 k-points, spin-polarised): 21 min on 16 vCPUs (Intel Xeon).", "r²SCAN single point (10 atoms, 576 k-points, spin-polarised): 8.6 min on 16 vCPUs (AMD EPYC).", "Together these used 25 vCPU-hours."]}}